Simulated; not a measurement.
{"formula": "ZrSi2", "space_group": "Pnma", "property": "orbital make-up of the electronic states", "method": {"name": "r²SCAN, with Löwdin's projections of the states", "program": "our DFT code", "known_error": "In our tests on 61 crystals, our DFT code and VASP agreed within 0.05 eV on a centre and 1 point on a share nine times in ten, but another choice of orbitals often changes a share by 10 to 60% of itself, and typically moves a centre by 0.1 eV, or by 0.3 for an early metal's d and 0.7 for a metal's p."}, "notes": ["Our DFT code projects the states on free atoms' orbitals, made orthogonal by Löwdin's method, and our own script averages over energy, so counts and shares are approximate.", "A shell's centre is the mean energy of the middle 80% of its filled states, over all its element's atoms, and its marks are the means around their 10% and 90% points. Its count includes its share of the bonds, so a formally empty shell has one too.", "Energies are from the Fermi level, and states are counted down to −17 eV. A shell may have gaps between its marks, so its centre is a mean and needn't be a level. Weight in a distant band can pull a mark far out, and the centre too.", "Densities of states are of both spins, and are converged to about 5%, except beside narrow peaks and in dips. Those at the Fermi level are averaged over about 0.1 eV, so beside a steep edge they take in its tail.", "The rest of the states lies in shells that aren't named, such as most elements' outer s, or in no orbital, as between the atoms. Most metals' empty p shells aren't projected on, so their neighbours' counts and shares take in part of that weight."], "values": {"filled_shells": {"Zr 4d": {"electrons_per_atom": 3.3, "centre_eV": -2.72, "lower_mark_eV": -7.2, "upper_mark_eV": -0.9}, "Si 3p": {"electrons_per_atom": 2.8, "centre_eV": -3.72, "lower_mark_eV": -8.5, "upper_mark_eV": -1.3}}, "states_at_the_fermi_level_per_eV_per_atom": 0.13, "mean_states_per_eV_per_atom_in_ranges_from_the_fermi_level": {"−1.5 to 0 eV": 0.35, "−0.3 to 0 eV": 0.11, "0 to 0.3 eV": 0.16, "0 to 1.5 eV": 0.39}, "shares_at_the_fermi_level_percent": {"Si 3p": 46, "Zr 4d": 45, "the rest": 9}, "states_at_the_fermi_level_per_eV_per_atom_of_its_element": {"Zr 4d": 0.17, "Si 3p": 0.09}}, "structure": {"cell": {"a": 6.112, "b": 3.624, "c": 9.214}, "sites": [["Zr", "4c", 0.1674, 0.25, 0.129], ["Si", "4c", 0.1279, 0.25, 0.4368], ["Si", "4c", 0.167, 0.25, 0.8243]], "relaxed_in": "r²SCAN", "starting_structure": "a calculated one from the Alexandria database"}, "ground_state": {"method": "r²SCAN", "program": "our DFT code", "energy_above_hull_meV_per_atom": 64, "magnetic_order": "none"}, "notes_on_the_results": {"notes": ["Within 1.5 eV of the Fermi level the density of states, per eV and atom and averaged over about 0.1 eV, is highest (0.56) at the lower end of that range. Within 1.5 eV of the Fermi level it is lowest (0.098) at −0.15 eV.", "The remaining notes are on the crystal's structure and ground state.", "The crystal lies 64 meV per atom above another structure of this formula, a measured one (COD 1532424) in space group Cmcm."]}, "run_times": {"this_property": ["Our DFT code, r²SCAN single point with density of states (12 atoms, 240 k-points, 1,386-point k-mesh for the density of states): 15 s on 16 vCPUs (AMD EPYC)."]}}